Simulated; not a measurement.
{"formula": "Bi2Ga4O9", "space_group": "Pbam", "property": "relaxed structure and ground state", "method": {"name": "RPBE", "program": "dft", "in_general": "The crystal is relaxed with density functional theory in a plane-wave PAW code, using RPBE, a GGA functional, with spin. DFT starts from a learned potential's guess (PET-MAD or PET-OMat) where that lies near the starting structure, and from the starting structure too where the guess goes far. A few collinear magnetic orders are tried wherever a moment survives, and the relaxation keeps the starting symmetry unless such an order lowers it. All this is at 0 K, for perfectly ordered crystals, without zero-point energy, spin–orbit coupling, a Hubbard U or long-range dispersion forces.", "caveats": ["Spin–orbit coupling, which is left out, may narrow this gap. In our tests on 266 insulators with bismuth, pooled over methods from PBE and r²SCAN to hybrids and G₀W₀, it took 0.45 eV off the gap in the median, and up to 1.7."]}, "values": {"volume_Å3_per_atom": 14.16, "density_g_per_cm3": 6.58, "formation_energy_eV_per_atom": -1.482, "band_gap_eV": 3.01, "least_direct_gap_eV": 3.04, "magnetic_order": "none"}, "structure": {"cell": {"a": 8.181, "b": 8.568, "c": 6.059}, "sites": [["Bi", "4g", 0.1849, 0.3212, 0], ["Ga", "4e", 0, 0, 0.2595], ["Ga", "4h", 0.1483, 0.6595, 0.5], ["O", "2d", 0, 0.5, 0.5], ["O", "4g", 0.1481, 0.0627, 0], ["O", "4h", 0.1342, 0.0877, 0.5], ["O", "8i", 0.1251, 0.7885, 0.2449]], "relaxed_in": "RPBE", "starting_structure": "a measured one from the Crystallography Open Database", "before_relaxation": {"space_group": "Pbam", "cell": {"a": 7.93, "b": 8.305, "c": 5.898}, "sites": [["Bi", "4g", 0.1744, 0.3284, 0], ["Ga", "4e", 0, 0, 0.2588], ["Ga", "4h", 0.1482, 0.6622, 0.5], ["O", "2d", 0, 0.5, 0.5], ["O", "4g", 0.1471, 0.0722, 0], ["O", "4h", 0.1341, 0.0935, 0.5], ["O", "8i", 0.1305, 0.7922, 0.2432]]}}, "measured": ["Measured at 300 K: a = 7.930 Å, b = 8.305 Å and c = 5.898 Å (Liu et al., Inorganic Chemistry, 2015; COD 4342602). The relaxed volume is 9.3% larger. In the measured cell, the relaxed fractional coordinates put every atom within 0.11 Å of its measured place."], "notes_on_the_results": {"notes": ["Relaxed Bi₂Ga₄O₉: space group Pbam, 30 atoms in the primitive cell, 14.16 Å³ per atom, 6.58 g/cm³", "Neighbours: Bi has 4 O (2 at 2.17, 1 at 2.24 and 1 at 2.48 Å) [BiO₄, all to one side, with angles of 73, 86, 88 and 154°]. Ga1 has 6 O (2 at 1.97, 2 at 2.06 and 2 at 2.08 Å) [GaO₆ octahedron, angles 80 to 98°]. Ga2 has 4 O (1 at 1.83, 1 at 1.88 and 2 at 1.91 Å) [GaO₄ tetrahedron, angles 106 to 113°]. O1 has 2 Ga at 1.83 Å (180° apart). O2 has 2 Ga at 2.06 Å and 2 Bi at 2.24 and 2.48 Å. O3 has 3 Ga (1 at 1.88 and 2 at 1.97 Å). O4 has 2 Ga at 1.91 and 2.08 Å and 1 Bi at 2.17 Å. The shortest Ga–Ga distance is 2.91 Å and Bi–Ga 3.39 Å.", "Formation energy: −1.482 eV per atom, from rhombohedral Bi (space group R-3m), α-Ga (space group Cmce) and O₂ molecules.", "Magnetism: no moments survive from a start with parallel spins.", "Band gap (RPBE): 3.01 eV, indirect, from a point near k = (0.39, 0, 0) to the zone-boundary point k = (0, 0, 0.5). The least direct gap is 3.04 eV, at the zone-boundary point k = (0, 0, 0.5). Spin–orbit coupling, which is left out, may narrow this gap. In our tests on 266 insulators with bismuth, pooled over methods from PBE and r²SCAN to hybrids and G₀W₀, it took 0.45 eV off the gap in the median, and up to 1.7. Here k is in the reciprocal axes of the conventional cell."]}, "run_times": {"this_calculation": ["RPBE single point, 2 runs (30 atoms): 14 s (24 k-points, spin-polarised) and 19 s (96 k-points) on 4 vCPUs (AMD EPYC).", "RPBE relaxation (30 atoms, 24 k-points, 8 steps): 22 s on 4 vCPUs (AMD EPYC).", "RPBE single point with band energies (30 atoms, 24 k-points, bands at 36 k-points): 13 s on 16 vCPUs (Intel Xeon).", "RPBE single point with band energies, 2 runs (30 atoms, 24 k-points): 10 s (bands at 7 k-points) and 11 s (bands at 9 k-points) on 4 vCPUs (AMD EPYC).", "Together these used 8.5 vCPU-minutes."]}}